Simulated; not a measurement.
{"fragment": "SiI2OCH(CH2N(CH3)2)(CH3)", "formula": "SiC5H12NOI2", "face": "δ-Ni₂Si(100)", "about": "Part of a network of reactions for the thermal atomic layer deposition of Ni2Si on itself. The slab was cut from the crystal at rev-vdW-DF2's lattice (a = 5.016, b = 3.715, c = 7.040 Å), and is 6.9 Å thick, with its lowest 44% of atoms held and Ni outermost. In rev-vdW-DF2 it had the lowest surface energy, by only 1 to 3%, of 57 endings of 9 low-index faces that aren't polar, each in its smallest cell, at chemical potentials midway between those of the film's equilibria with its two neighbouring solids. In rev-vdW-DF2's tests of this slab with Cl, CO and an adatom, a finer k-mesh than the energies' moved an energy of adsorption by up to 0.007 eV (0.5%), a wider cell (where the site was the same) by 0.009 eV (0.7%), and more held layers by 0.07 eV (5.0%), where the percentages are of those energies' mean size. The film is taken to be this form of the crystal, though it may grow in another, or be amorphous.", "method": "Plane-wave PAW DFT. rev-vdW-DF2 made the structures and vibrations, from starts that learned potentials proposed, and r²SCAN+rVV10, optB88-vdW and RPBE are single points on those structures. optB88-vdW is close kin to rev-vdW-DF2, so their agreement shows little, and RPBE has no dispersion, so it binds large fragments too weakly. A star marks what is adsorbed. Each fragment is alone in its cell on a clean face, where a film that grows is crowded and rough. Energies are electronic, with no zero-point energy unless they say so. The slab is Ni72Si36, with its lowest 48 atoms held, in a cell of 1.57 nm² by 25 Å, with a dipole correction. Its k-mesh is 2×2 shifted for structures and 2×2 shifted for energies, which are extrapolated from a Gaussian smearing of 0.2 eV. Each energy had a search for lower electronic states. rev-vdW-DF2's also tested for a magnet, and the other methods have spin only where it found one. Free molecules and solids were relaxed in rev-vdW-DF2 too, in cells and meshes of their own, and each method has one cutoff for them and the slab. Atoms count as bonded within 1.22 times the sum of their covalent radii plus 0.1 Å, and hollows of different stacking aren't told apart. Wavenumbers are with the slab held still, so by the reduced mass the stretch of a bond to one of its atoms is too low, by up to about half where that atom is much the lighter.", "search": "The learned potential PET-MAD relaxed 112 starts, which were made by docking it at random sites. It then tried 96 changes to the lowest. Another learned potential relaxed 144 more starts. DFT relaxed 3 of the proposed structures.", "known_errors": ["Against 9 binding energies of H, O and small molecules on Ru, Rh and Ir, derived from measurements, the mean absolute error was 0.33 eV (29% of the mean size) in rev-vdW-DF2, 0.49 (43%) in r²SCAN+rVV10, 0.33 (29%) in optB88-vdW and 0.29 (25%) in RPBE. In rev-vdW-DF2, all of them were too strong. RPBE's error is mostly that of NH₃ and two alkanes, which it binds too weakly or not at all. In rev-vdW-DF2, 7 differences between them of over 0.2 eV (0.61 on average) were 25% off, and 100% had the right sign. So rev-vdW-DF2 missed our pass mark (0.2 eV and 25%, with differences under 50% off and 85% right in sign). Trends between faces are barely tested. No measured case had a halogen, a precursor or a large ligand, or was on Mo or a compound.", "A random 75 early fragments were searched again, about three times as hard and from another seed. In rev-vdW-DF2 that found a state over 0.1 eV lower (3% of a mean formation energy) in 6 of them, by at most 0.8 eV. The larger ones among them had had about 50 to 65 starts on PET-MAD, where later ones have 112."], "first_starts_that_became_something_else_on_PET-MAD": {"SiIOCH(CH2N(CH3)2)(CH3)* + I*": 38, "SiOCH(CH2N(CH3)2)(CH3)* + 2 I*": 17, "cyclo[CH(CH3)CH2N(CH3)2SiIO]* + I*": 1, "dmap* + SiI* + I*": 1}, "formation_energy_eV": {"reaction": "5 CH4(g) + NH3(g) + H2O(g) + SiH4(g) + 2 HI(g) → SiI2OCH(CH2N(CH3)2)(CH3)* + 9.5 H2(g)", "rev-vdW-DF2": -1.3, "r²SCAN+rVV10": -1.18, "optB88-vdW": -1.39, "RPBE": 2.46, "range": "3.85 eV, 243% of their mean size (0.21 eV without RPBE)", "signs": "differ, but only by RPBE's"}, "in_rev-vdW-DF2": {"bonded": "N to 1 Ni; Si to 2 Ni; I to 2 Ni; I to 1 Ni", "bonds_to_the_slab_Å": {"N10–Ni(s)": [2.08], "Si20–Ni(s)": [2.17, 2.59], "I21–Ni(s)": [2.64, 2.69], "I22–Ni(s)": [2.6]}, "own_bonds_Å": {"C1–C5": 1.52, "C5–C7": 1.53, "C7–N10": 1.5, "N10–C11": 1.49, "N10–C15": 1.49, "C5–O19": 1.46, "O19–Si20": 1.67, "Si20–I21": 2.73, "Si20–I22": 2.66}, "bader_charge_e": 0.12, "bader_charges_e": {"C1": 0.02, "C5": 0.45, "C7": 0.29, "N10": -0.91, "C11": 0.29, "C15": 0.28, "O19": -1.33, "Si20": 1.45, "I21": -0.26, "I22": -0.35}, "work_function_eV": {"clean": 4.96, "with_it": 4.22}, "d_band_centre_of_the_bonded_atoms_when_clean_eV": -1.46, "largest_move_of_a_slab_atom_Å": 0.44, "wavenumbers_cm-1": "32 38 49 63 72 83 92 97 104 113 158 185 204 208 221 254 257 294 300 319 341 343 427 459 512 523 697 822 873 892 913 968 983 1023 1081 1085 1115 1136 1166 1206 1266 1286 1330 1353 1368 1382 1397 1410 1420 1422 1432 1436 1440 1446 2881 2890 2895 2905 2942 2956 2980 3005 3015 3017 3047 3071", "poses_and_their_eV_above_it_on_the_structures_mesh": [["N to 1 Ni; Si to 2 Ni; I to 2 Ni; I to 1 Ni", 0.0], ["N to 1 Ni; Si to 1 Ni; I to 1 Ni (×2)", 0.24], ["N to 1 Ni; Si to 2 Ni; I to 2 Ni; I to 1 Ni", 0.24]], "structure_Å": "C1 0.00 0.00 3.07; H2 0.11 -0.15 4.15; H3 -0.72 -0.73 2.68; H4 -0.41 1.00 2.88; C5 1.34 -0.17 2.36; H6 1.19 -0.02 1.28; C7 2.32 0.88 2.87; H8 1.80 1.85 2.77; H9 2.51 0.71 3.94; N10 3.65 1.07 2.20; C11 4.52 -0.11 2.48; H12 4.55 -0.30 3.56; H13 4.13 -0.99 1.96; H14 5.53 0.10 2.11; C15 4.29 2.25 2.85; H16 5.29 2.40 2.43; H17 3.68 3.14 2.66; H18 4.37 2.08 3.94; O19 1.82 -1.53 2.59; Si20 1.52 -2.76 1.50; I21 3.59 -4.46 2.02; I22 -0.31 -4.28 2.70; Ni(s) 3.66 1.51 0.16; Ni(s) 1.31 -2.22 -0.60; Ni(s) -0.02 -4.30 0.11; Ni(s) 4.43 -4.15 -0.47; Ni(s) 3.05 -6.22 0.07"}, "run_times": ["a search for a fragment's poses with the learned potential PET-MAD (130 atoms): 1,425 s on 16 vCPUs (AMD EPYC).", "relaxations with a learned potential, and not DFT (130 atoms): 37 s on one shared H100.", "rev-vdW-DF2 relaxation of a slab, 4 runs (108 to 130 atoms): 70 to 309 s each on 16 vCPUs (AMD EPYC, Intel Xeon).", "rev-vdW-DF2 single point on a slab, with a search for lower electronic states, 3 runs (108 to 130 atoms): 65 to 739 s each on 16 vCPUs (AMD EPYC).", "r²SCAN+rVV10 single point on a slab, with a search for lower electronic states, 2 runs (108 to 130 atoms): 272 to 341 s each on 16 vCPUs (AMD EPYC).", "optB88-vdW single point on a slab, with a search for lower electronic states, 2 runs (108 to 130 atoms): 76 to 178 s each on 16 vCPUs (AMD EPYC, Intel Xeon).", "RPBE single point on a slab, with a search for lower electronic states, 2 runs (108 to 130 atoms): 70 to 77 s each on 16 vCPUs (AMD EPYC).", "rev-vdW-DF2 force constants of an adsorbate by finite differences in the DFT code, 4 runs (130 atoms): 896 to 4,701 s each on 16 vCPUs (AMD EPYC, Intel Xeon)."]}